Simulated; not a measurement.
{"formula": "Cs2V5O13", "space_group": "I4mm", "property": "infrared spectrum", "method": {"name": "r²SCAN+U (U = 1 eV on V), from the harmonic vibrations at Γ and the Born charges, with those charges from Berry phases, and with the electronic permittivity in HSE06", "program": "dft", "known_error": "In our tests of r²SCAN on 200 measured infrared and Raman lines of 41 crystals, half of the frequencies were within 1.6% and nine in ten within 7%, soft ones worst, but no intensity was compared with a measurement; none of those tests was on a magnet."}, "notes": ["In our tests HSE06's electronic permittivity was 5% below the measured one in MnO, and 7 to 25% below PBEsol+U's in four oxides.", "By symmetry, the optical modes are 6B1 + 7B2, seen in Raman spectra alone; 10A1 + 15E, seen in both Raman and infrared spectra; and 4A2, seen in neither.", "Only a few kinds of bond are examined in naming a mode's motion, so it may also stretch others.", "The magnetic order has less symmetry than the atoms, and the modes are averaged over its domains, so any splitting that it causes is left out.", "The lines are at their harmonic, transverse frequencies. Stability away from Γ wasn't calculated. Intensities are areas, averaged over directions and for a mole of the formula as it's written. A relative one has the largest as 100, and is null where symmetry forbids the line. Brackets give the direction of the field that is absorbed. Only the main shares of the kinetic energy are given.", "The remaining notes are on the crystal's structure and ground state.", "r²SCAN+U can choose the wrong magnetic order, or give one to a crystal that really has none.", "A U can give moments to a compound with one d electron that really has none, as it does the metal SrVO₃, and VO₂, whose ions really pair."], "values": {"infrared_active_lines": 25, "strongest_line_cm-1": 791, "its_intensity_km_per_mol": 12649, "total_intensity_km_per_mol": 18790, "highest_polar_longitudinal_frequency_cm-1": 1067, "lines": [{"frequency_cm-1": 35, "symmetry": "E (⊥ c)", "relative_intensity": 0, "raman_active": true, "kinetic_energy": "Cs 60%, O 25%, V 15%"}, {"frequency_cm-1": 55, "symmetry": "B1", "relative_intensity": null, "raman_active": true, "kinetic_energy": "Cs 84%, O 16%"}, {"frequency_cm-1": 58, "symmetry": "E (⊥ c)", "relative_intensity": 0, "raman_active": true, "kinetic_energy": "Cs 56%, O 24%, V 20%"}, {"frequency_cm-1": 62, "symmetry": "A2", "relative_intensity": null, "raman_active": false, "kinetic_energy": "O 58%, V 42%"}, {"frequency_cm-1": 73, "symmetry": "B2", "relative_intensity": null, "raman_active": true, "kinetic_energy": "O 76%, V 24%"}, {"frequency_cm-1": 78, "symmetry": "A1 (∥ c)", "relative_intensity": 0, "raman_active": true, "kinetic_energy": "Cs 62%, V 19%, O 19%"}, {"frequency_cm-1": 79, "symmetry": "E (⊥ c)", "relative_intensity": 0, "raman_active": true, "kinetic_energy": "Cs 42%, O 39%, V 19%"}, {"frequency_cm-1": 80, "symmetry": "B1", "relative_intensity": null, "raman_active": true, "kinetic_energy": "O 80%"}, {"frequency_cm-1": 112, "symmetry": "E (⊥ c)", "relative_intensity": 0, "raman_active": true, "kinetic_energy": "O 87%"}, {"frequency_cm-1": 122, "symmetry": "A1 (∥ c)", "relative_intensity": 0, "raman_active": true, "kinetic_energy": "O 87%"}, {"frequency_cm-1": 136, "symmetry": "B1", "relative_intensity": null, "raman_active": true, "kinetic_energy": "O 84%"}, {"frequency_cm-1": 145, "symmetry": "B2", "relative_intensity": null, "raman_active": true, "kinetic_energy": "V 59%, O 41%"}, {"frequency_cm-1": 180, "symmetry": "E (⊥ c)", "relative_intensity": 0, "raman_active": true, "kinetic_energy": "O 71%, V 29%"}, {"frequency_cm-1": 207, "symmetry": "A2", "relative_intensity": null, "raman_active": false, "kinetic_energy": "O 98%"}, {"frequency_cm-1": 216, "symmetry": "A1 (∥ c)", "relative_intensity": 0, "raman_active": true, "kinetic_energy": "V 61%, O 38%"}, {"frequency_cm-1": 218, "symmetry": "E (⊥ c)", "relative_intensity": 0, "raman_active": true, "kinetic_energy": "O 90%"}, {"frequency_cm-1": 230, "symmetry": "E (⊥ c)", "relative_intensity": 0, "raman_active": true, "kinetic_energy": "O 79%, V 21%"}, {"frequency_cm-1": 298, "symmetry": "B2", "relative_intensity": null, "raman_active": true, "kinetic_energy": "O 51%, V 49%"}, {"frequency_cm-1": 304, "symmetry": "E (⊥ c)", "relative_intensity": 2, "raman_active": true, "kinetic_energy": "O 86%"}, {"frequency_cm-1": 311, "symmetry": "A2", "relative_intensity": null, "raman_active": false, "kinetic_energy": "O 62%, V 38%"}, {"frequency_cm-1": 315, "symmetry": "B1", "relative_intensity": null, "raman_active": true, "kinetic_energy": "O 97%"}, {"frequency_cm-1": 323, "symmetry": "A1 (∥ c)", "relative_intensity": 0, "raman_active": true, "kinetic_energy": "O 91%"}, {"frequency_cm-1": 326, "symmetry": "E (⊥ c)", "relative_intensity": 0, "raman_active": true, "kinetic_energy": "O 71%, V 29%"}, {"frequency_cm-1": 339, "symmetry": "A1 (∥ c)", "relative_intensity": 0, "raman_active": true, "kinetic_energy": "O 94%"}, {"frequency_cm-1": 349, "symmetry": "E (⊥ c)", "relative_intensity": 0, "raman_active": true, "kinetic_energy": "O 83%, V 17%"}, {"frequency_cm-1": 355, "symmetry": "B2", "relative_intensity": null, "raman_active": true, "kinetic_energy": "O 90%"}, {"frequency_cm-1": 362, "symmetry": "B1", "relative_intensity": null, "raman_active": true, "kinetic_energy": "O 97%"}, {"frequency_cm-1": 409, "symmetry": "A1 (∥ c)", "relative_intensity": 0, "raman_active": true, "kinetic_energy": "O 55%, V 45%"}, {"frequency_cm-1": 441, "symmetry": "A1 (∥ c)", "relative_intensity": 0, "raman_active": true, "kinetic_energy": "O 60%, V 40%"}, {"frequency_cm-1": 442, "symmetry": "E (⊥ c)", "relative_intensity": 6, "raman_active": true, "kinetic_energy": "V 51%, O 49%"}, {"frequency_cm-1": 499, "symmetry": "E (⊥ c)", "relative_intensity": 8, "raman_active": true, "kinetic_energy": "V 68%, O 32%"}, {"frequency_cm-1": 580, "symmetry": "B1", "relative_intensity": null, "raman_active": true, "kinetic_energy": "V 74%, O 26%"}, {"frequency_cm-1": 706, "symmetry": "A2", "relative_intensity": null, "raman_active": false, "kinetic_energy": "O 82%, V 18%", "motion": "stretches V–O"}, {"frequency_cm-1": 791, "symmetry": "E (⊥ c)", "relative_intensity": 100, "raman_active": true, "kinetic_energy": "O 74%, V 26%", "motion": "stretches V–O"}, {"frequency_cm-1": 796, "symmetry": "B2", "relative_intensity": null, "raman_active": true, "kinetic_energy": "O 73%, V 27%", "motion": "stretches V–O"}, {"frequency_cm-1": 890, "symmetry": "A1 (∥ c)", "relative_intensity": 11, "raman_active": true, "kinetic_energy": "O 77%, V 23%", "motion": "stretches V–O"}, {"frequency_cm-1": 892, "symmetry": "E (⊥ c)", "relative_intensity": 7, "raman_active": true, "kinetic_energy": "O 83%, V 17%", "motion": "stretches V–O"}, {"frequency_cm-1": 907, "symmetry": "B2", "relative_intensity": null, "raman_active": true, "kinetic_energy": "O 89%", "motion": "stretches V–O"}, {"frequency_cm-1": 1001, "symmetry": "B2", "relative_intensity": null, "raman_active": true, "kinetic_energy": "O 81%, V 19%", "motion": "stretches V–O"}, {"frequency_cm-1": 1014, "symmetry": "A1 (∥ c)", "relative_intensity": 8, "raman_active": true, "kinetic_energy": "O 75%, V 25%", "motion": "stretches V–O"}, {"frequency_cm-1": 1020, "symmetry": "E (⊥ c)", "relative_intensity": 0, "raman_active": true, "kinetic_energy": "O 77%, V 23%", "motion": "stretches V–O"}, {"frequency_cm-1": 1036, "symmetry": "A1 (∥ c)", "relative_intensity": 4, "raman_active": true, "kinetic_energy": "O 74%, V 26%", "motion": "stretches V–O"}]}, "structure": {"cell": {"a": 7.812, "c": 11.732}, "sites": [["Cs", "4b", 0, 0.5, 0], ["V", "2a", 0, 0, 0.1046], ["V", "8c", 0.2228, 0.2228, 0.7512], ["O", "2a", 0, 0, 0.9687], ["O", "8c", 0.17, 0.17, 0.1477], ["O", "8c", 0.2147, 0.2147, 0.3745], ["O", "8d", 0.2666, 0, 0.7333]], "relaxed_in": "r²SCAN+U (U = 1 eV on V)", "starting_structure": "a calculated one from the Materials Project"}, "ground_state": {"method": "r²SCAN+U", "program": "dft", "energy_above_hull_meV_per_atom": 0, "magnetic_order": "antiferromagnetic"}, "notes_on_the_results": {"notes": ["The Born charges, as means over directions and each element's atoms, are 1.35 for Cs, 3.96 for V and −1.73 for O. A line's dipole needn't follow from the mean Born charges, since their principal values run from 2.98 to 4.73 for V and from −5.86 to −0.48 for O."]}, "run_times": {"this_property": ["r²SCAN+U finite-difference Γ-point phonons with their ground state (40 atoms, 32 k-points, spin-polarised): 2.7 h on 16 vCPUs (Intel Xeon).", "r²SCAN+U single point with Berry-phase polarisation, 2 runs (40 atoms, 100 k-points, spin-polarised): 33 to 34 s each on one H100 GPU.", "r²SCAN+U single point with Berry-phase polarisation, 38 runs (40 atoms, 100 k-points, spin-polarised): 3.1 to 11 min each on 32 vCPUs, summing to 3.5 h.", "HSE06 single point (40 atoms, 16 k-points, spin-polarised): 18 min on 16 vCPUs (AMD EPYC).", "HSE06 DFPT permittivity and Born charges with their ground state (40 atoms, 16 k-points, further k-points of its own for the field's response, spin-polarised): 12 min on 32 vCPUs (AMD EPYC).", "Together these used 165 vCPU-hours and 67 s of an H100."]}}